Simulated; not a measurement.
{"formula": "CaPd2GeSi", "space_group": "I4mm", "property": "relaxed structure and formation energy", "method": {"name": "r²SCAN", "program": "dft", "known_error": "On alloys and other crystals with few anions or none in our tests, it missed measured formation enthalpies by 0.05 eV per atom and volumes by 1.5% on average. Its competing phases and elements may have used any of our builds. Put on one zero, their energies agreed within 0.13 meV per atom in nine of ten, but about one magnetic run in fifty ended in another state."}, "notes": ["A learned potential took the relaxation's first steps, and DFT finished it. No distortion of lower symmetry was looked for, except any that an order of spins or orbitals brings, so the crystal may be unstable against one.", "The hull is built from a list of measured and predicted phases of these elements, in the same method. Most of those were relaxed by a learned potential and then loosely by DFT, which in a few left the potential's cell as it was.", "In our tests the cohesive energies of 22 transition metals missed by 0.4 eV per atom on average, and a compound carries its elements' errors in proportion.", "The states at the Fermi level are averaged over about 0.1 eV.", "Our list of phases has no other structure of this formula, so none was compared."], "values": {"formation_energy_eV_per_atom": -0.774, "energy_above_hull_meV_per_atom": 0, "cohesive_energy_eV_per_atom": 4.54, "band_gap_eV": 0.0, "states_at_fermi_level_per_eV_per_atom": 0.5, "unenhanced_sommerfeld_coefficient_mJ_per_K2_per_mol_of_atoms": 1.17, "density_g_per_cm3": 6.52, "volume_Å3_per_atom": 18.0, "magnetic_order": "none", "dimensions_of_bonding": 3, "is_polar": true, "nearest_neighbours_Å": {"Pd–Si": 2.43, "Ge–Si": 2.44, "Ca–Ge": 3.22}, "neighbours": {"Ca": "4 Ge at 3.22 Å, 8 Pd (4 at 3.24 and 4 at 3.32 Å) and 4 Si at 3.25 Å [1 more Si at 3.74 Å]", "Pd": "2 Si at 2.43 Å, 2 Ge at 2.53 Å, 4 Pd at 3.00 Å and 4 Ca (2 at 3.24 and 2 at 3.32 Å)", "Ge": "1 Si at 2.44 Å, 4 Pd at 2.53 Å and 4 Ca at 3.22 Å [1 more Ca at 3.84 Å]", "Si": "4 Pd at 2.43 Å, 1 Ge at 2.44 Å and 4 Ca at 3.25 Å [1 more Ca at 3.74 Å]"}, "lowest_mixture_of_other_formulas": [{"formula": "CaPd2Ge2", "space_group": "I4/mmm", "share_of_atoms": 0.5, "formation_energy_eV_per_atom": -0.729, "structure_is_from": "the Materials Project"}, {"formula": "CaPd2Si2", "space_group": "I4/mmm", "share_of_atoms": 0.5, "formation_energy_eV_per_atom": -0.815, "structure_is_from": "the Materials Project"}], "energy_above_that_mixture_meV_per_atom": -2}, "structure": {"cell": {"a": 4.238, "c": 10.023}, "sites": [["Ca", "2a", 0, 0, 0], ["Pd", "4b", 0, 0.5, 0.2451], ["Ge", "2a", 0, 0, 0.3831], ["Si", "2a", 0, 0, 0.6266]], "relaxed_in": "r²SCAN", "before_relaxation": {"source": "a guess, made by putting other elements into another crystal's structure, and relaxing or resizing it with learned potentials", "space_group": "I4mm", "cell": {"a": 4.257, "c": 9.961}, "sites": [["Ca", "2a", 0, 0, 0], ["Pd", "4b", 0, 0.5, 0.2449], ["Ge", "2a", 0, 0, 0.3827], ["Si", "2a", 0, 0, 0.6272]]}}, "notes_on_the_results": {"notes": ["The formation energy is relative to fcc Ca, fcc Pd (ferromagnetic in r²SCAN, unlike the real metal; the moments lower that metal by about 10 meV per Pd atom), diamond Ge and diamond Si.", "The relaxed crystal is itself among the listed phases, one built by analogy with a form of CePd₂GeSi.", "No lower state came from starting with parallel spins."]}, "run_times": {"relaxation_and_ground_state": ["The learned potential PET-MAD, first guess at the structure, which DFT may not use (5 atoms): 8 s on 4 vCPUs (AMD EPYC).", "r²SCAN single point, 5 runs (5 atoms): from 8 s (400 k-points, light settings) to 24 s (128 k-points, spin-polarised) on 4 vCPUs (Intel Xeon), summing to 79 s.", "r²SCAN relaxation, 2 runs (5 atoms, 5 steps): 25 s (400 k-points) and 28 s (972 k-points) on 4 vCPUs (Intel Xeon).", "r²SCAN single point with band energies (5 atoms, 512 k-points, bands at 210 k-points): 33 s on 4 vCPUs (Intel Xeon).", "Together these used 12 vCPU-minutes."]}}